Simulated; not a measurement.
{"formula": "CoSe2", "space_group": "Pa-3", "property": "relaxed structure and ground state", "method": {"name": "PBE+U (U = 3.32 eV on Co)", "program": "dft", "in_general": "The crystal is relaxed with density functional theory in a plane-wave PAW code, using PBE+U, with spin. That is PBE, a GGA functional, with Dudarev's U of 2.4 eV on V, 2.8 eV on Cr, 3.9 eV on Mn, 3.5 eV on Fe, 3.32 eV on Co, 6.2 eV on Ni, 4.38 eV on Mo and 6.2 eV on W. DFT starts from a learned potential's guess (PET-MAD or PET-OMat) where that lies near the starting structure, and from the starting structure too where the guess goes far. A few collinear magnetic orders are tried wherever a moment survives, and the relaxation keeps the starting symmetry unless such an order, or an order of the orbitals, lowers it. All this is at 0 K, for perfectly ordered crystals, without zero-point energy, spin–orbit coupling or long-range dispersion forces. Each U acts on the metal's d orbitals, made orthogonal to its neighbours' orbitals. The values are those that Wang et al. use (2021, Sci. Rep. 11, 15496), but we refitted V's, Cr's and Fe's to measured enthalpies, since theirs act on other orbitals and are too strong on these. With a U the d electrons can settle in several states, so the DFT code searches for the lowest within the cell. Where its orbitals have less symmetry than the crystal, the atoms are free to follow.", "caveats": ["The U was chosen for oxides and halides, and favours moments. In our tests of r²SCAN+U the alloy FeAl, which has no magnetic order, got 2.7 μB on Fe."]}, "notes": ["The U was chosen for oxides and halides, and favours moments. In our tests of r²SCAN+U the alloy FeAl, which has no magnetic order, got 2.7 μB on Fe."], "caution": "Some of these results are doubtful; see the notes after them.", "structure": {"cell": {"a": 5.989}, "sites": [["Co", "4a", 0, 0, 0], ["Se", "8c", 0.3834, 0.3834, 0.3834]], "relaxed_in": "PBE+U (U = 3.32 eV on Co)", "starting_structure": "a measured one from the Crystallography Open Database", "before_relaxation": {"space_group": "Pa-3", "cell": {"a": 5.859}, "sites": [["Co", "4a", 0, 0, 0], ["Se", "8c", 0.3795, 0.3795, 0.3795]]}}, "values": {"volume_Å3_per_atom": 17.9, "density_g_per_cm3": 6.71, "band_gap_eV": 0.0, "magnetic_order": "ferromagnetic", "net_spin_moment_μB_per_formula_unit": 1.0, "largest_atomic_spin_moment_μB": 1.33}, "measured": ["Measured at an unlisted temperature: a = 5.859 Å (Acta Chemica Scandinavica, 1969; COD 9012536). The relaxed volume is 6.8% larger. In the measured cell, the relaxed fractional coordinates put every atom within 0.04 Å of its measured place."], "notes_on_the_results": {"notes": ["Relaxed CoSe₂: space group Pa-3, 12 atoms in the primitive cell, 17.90 Å³ per atom, 6.71 g/cm³", "Neighbours: Co has 6 Se at 2.50 Å [CoSe₆ octahedron, angles 86 to 94°]. Se has 1 Se at 2.42 Å and 3 Co at 2.50 Å.", "Formation energy: not given, since in PBE+U it is measured from an energy of Co fitted to oxides and halides, which may not hold here. In our tests in r²SCAN+U such fitted energies put FeS₂, MoS₂, VN, WC and NiAl 0.3 to 0.6 eV per atom above their measured enthalpies.", "Energy above competing phases: not given, for the same reason.", "Magnetism: ferromagnetic, with a net moment of 1.00 μB per formula unit (μ₀M = 0.217 T). The moments within atomic spheres, whose radii are about 0.4 of each atom's shortest bond and so grow with it, are Co 1.33, Se −0.11 μB.", "This is the lowest state found from 13 collinear starts. On the structure relaxed from parallel spins, rougher runs with fewer k-points give the states these energies in meV per Co, by the share of Co–Co pairs that are opposed: parallel, 0; 1/4 at 4.23 Å and half at 5.99 Å, +59; 1/3 at 4.23 Å and 1/3 at 5.99 Å, +69; half at 4.23 Å and 2/3 at 5.99 Å, +103. With each relaxed and with the full k-points, the best other state of short period (2/3 at 4.23 Å and none at 5.99 Å) lies 109 meV per Co higher. An order that turns over less often, as with two layers up and two down, or unevenly, as with one spin in four, lies closer to parallel spins, at +58 meV per Co with the full k-points, but isn't counted as the best other state. The list leaves out further states, from +120 up.", "Occupations of the d shells' natural orbitals, out of 1 for each spin, with U = 3.32 eV on Co: Co, majority 0.96 × 3, 0.86 × 2 and minority 0.97, 0.94 × 2, 0.20 × 2.", "These electrons may settle in several states, and this is the lowest that a search found in this cell.", "Band gap (PBE+U): none, as the valence and conduction bands overlap, by at least 0.69 eV. The density of states at the Fermi level, averaged over about 0.1 eV, is 0.25 per eV per atom. Its spin polarisation is 100%, in favour of the majority spin. It is a half-metal: the minority spin has a gap of 1.62 eV, with the Fermi level 1.10 eV above the gap's lower edge."], "on_the_method": {"caveats": ["Formation energy: not given, since in PBE+U it is measured from an energy of Co fitted to oxides and halides, which may not hold here. In our tests in r²SCAN+U such fitted energies put FeS₂, MoS₂, VN, WC and NiAl 0.3 to 0.6 eV per atom above their measured enthalpies."]}}, "run_times": {"this_calculation": ["PBE+U single point, 17 runs (12 atoms): from 4 s (32 k-points, spin-polarised, light settings) to 28 s (128 k-points, spin-polarised, light settings) on 4 vCPUs, summing to 3.9 min.", "PBE+U single point, 12 runs (spin-polarised): from 9 s (12 atoms, 250 k-points, light settings) to 54 s (48 atoms, 108 k-points) on 16 vCPUs, summing to 5.8 min.", "PBE+U search for the lowest filling of the orbitals, 3 runs (12 atoms, 3×3×3 k-mesh, spin-polarised, light settings): 4 s to 1.9 min each on 4 vCPUs (AMD EPYC), summing to 2.6 min.", "PBE+U relaxation, 7 runs (spin-polarised): from 10 s (12 atoms, 250 k-points, 6 steps) to 4.8 min (24 atoms, 216 k-points, 7 steps) on 16 vCPUs (AMD EPYC), summing to 9.6 min.", "PBE+U single point with band energies, 4 runs (12 atoms, 432 k-points, spin-polarised): from 9 s (bands at 37 k-points) to 24 s (bands at 196 k-points) on 16 vCPUs, summing to 62 s.", "PBE+U single point with band energies (12 atoms, 432 k-points, bands at 7 k-points, spin-polarised): 17 s on 4 vCPUs (AMD EPYC).", "Together these used 4.8 vCPU-hours."]}}